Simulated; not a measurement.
{"formula": "V6Mo3Ru", "space_group": "P2_1/m", "property": "relaxed structure and formation energy", "method": {"name": "r²SCAN", "program": "dft", "known_error": "On alloys and other crystals with few anions or none in our tests, it missed measured formation enthalpies by 0.05 eV per atom and volumes by 1.5% on average. Its competing phases and elements may have used any of our builds. Put on one zero, their energies agreed within 0.13 meV per atom in nine of ten, but about one magnetic run in fifty ended in another state."}, "notes": ["A learned potential took the relaxation's first steps, and DFT finished it. No distortion of lower symmetry was looked for, except any that an order of spins or orbitals brings, so the crystal may be unstable against one.", "The hull is built from a list of measured and predicted phases of these elements, in the same method. Most of those were relaxed by a learned potential and then loosely by DFT, which in a few left the potential's cell as it was.", "In our tests the cohesive energies of 22 transition metals missed by 0.4 eV per atom on average, and a compound carries its elements' errors in proportion.", "The states at the Fermi level are averaged over about 0.1 eV.", "A label such as V1 counts that element's sites, in the structure's order.", "The formation energy is relative to bcc V, bcc Mo and hcp Ru.", "Our list of phases has no other structure of this formula, so none was compared."], "values": {"formation_energy_eV_per_atom": -0.206, "energy_above_hull_meV_per_atom": 14, "cohesive_energy_eV_per_atom": 5.33, "band_gap_eV": 0.0, "states_at_fermi_level_per_eV_per_atom": 0.61, "unenhanced_sommerfeld_coefficient_mJ_per_K2_per_mol_of_atoms": 1.45, "density_g_per_cm3": 8.32, "volume_Å3_per_atom": 13.86, "magnetic_order": "none", "dimensions_of_bonding": 3, "is_polar": false, "nearest_neighbours_Å": {"V–Mo": 2.57, "V–V": 2.58, "V–Ru": 2.59}, "neighbours": {"V1": "4 Mo (1 at 2.57, 1 at 2.60 and 2 at 2.61 Å), 1 Ru at 2.61 Å and 9 V (3 at 2.62 to 2.66 and 6 at 3.01 to 3.04 Å)", "V2": "8 V at 2.58 to 2.66 Å, 4 Mo (1 at 3.00, 1 at 3.01 and 2 at 3.02 Å) and 2 Ru at 3.00 Å", "V3 and V6": "7 V (1 at 2.58 and 6 at 2.98 to 3.04 Å), 3 Ru at 2.60 to 2.61 Å and 4 Mo at 2.62 to 2.65 Å", "V4": "7 Mo at 2.59 to 2.68 Å and 7 V (1 at 2.64, 4 at 3.04 and 2 at 3.05 Å)", "V5": "1 Ru at 2.59 Å, 5 Mo (1 at 2.60, 3 at 2.62 and 1 at 2.66 Å) and 8 V (2 at 2.62, 3 at 3.01 and 3 at 3.04 Å)", "Mo1": "8 V at 2.60 to 2.66 Å, 1 Ru at 3.01 Å and 5 Mo (2 at 3.03, 2 at 3.05 and 1 at 3.07 Å)", "Mo2": "9 V (8 at 2.59 to 2.64 and 1 at 3.01 Å), 4 Mo (2 at 3.03 and 2 at 3.04 Å) and 1 Ru at 3.03 Å", "Mo3": "11 V at 2.57 to 3.02 Å and 3 Mo (2 at 3.05 and 1 at 3.07 Å)", "Ru": "10 V (8 at 2.59 to 2.61 and 2 at 3.00 Å), 2 Mo at 3.01 and 3.03 Å and 2 Ru at 3.02 Å"}, "lowest_mixture_of_other_formulas": [{"formula": "V8MoRu2", "space_group": "C2/m", "share_of_atoms": 0.55, "formation_energy_eV_per_atom": -0.289, "structure_is_by_analogy": true}, {"formula": "V4Mo5", "space_group": "C2/m", "share_of_atoms": 0.45, "formation_energy_eV_per_atom": -0.135, "structure_is_from": "OQMD"}], "energy_above_that_mixture_meV_per_atom": 14}, "structure": {"cell": {"a": 7.412, "b": 4.287, "c": 9.069, "beta": 105.82}, "sites": [["V", "2e", 0.0493, 0.25, 0.3984], ["V", "2e", 0.1487, 0.25, 0.7037], ["V", "2e", 0.247, 0.25, 0.9998], ["V", "2e", 0.4501, 0.25, 0.6022], ["V", "2e", 0.6515, 0.25, 0.1972], ["V", "2e", 0.853, 0.25, 0.8012], ["Mo", "2e", 0.3478, 0.25, 0.2997], ["Mo", "2e", 0.5487, 0.25, 0.8987], ["Mo", "2e", 0.7555, 0.25, 0.4977], ["Ru", "2e", 0.9495, 0.25, 0.0995]], "relaxed_in": "r²SCAN", "before_relaxation": {"source": "a calculated one from the Alexandria database", "space_group": "P2_1/m", "cell": {"a": 7.468, "b": 4.304, "c": 9.132, "beta": 105.81}, "sites": [["V", "2e", 0.049, 0.25, 0.3987], ["V", "2e", 0.149, 0.25, 0.7031], ["V", "2e", 0.2474, 0.25, 0.9994], ["V", "2e", 0.4501, 0.25, 0.602], ["V", "2e", 0.6514, 0.25, 0.1978], ["V", "2e", 0.8527, 0.25, 0.8008], ["Mo", "2e", 0.3477, 0.25, 0.2998], ["Mo", "2e", 0.5488, 0.25, 0.899], ["Mo", "2e", 0.755, 0.25, 0.4979], ["Ru", "2e", 0.9494, 0.25, 0.0998]]}}, "notes_on_the_results": {"notes": ["No lower state came from starting with parallel or opposed spins."]}, "run_times": {"relaxation_and_ground_state": ["The learned potential PET-OMat, first guess at the structure, which DFT may not use (20 atoms): 10 s on 4 vCPUs (Intel Xeon).", "r²SCAN single point (20 atoms, 36 k-points, spin-polarised): 54 s on 4 vCPUs (Intel Xeon).", "r²SCAN single point, 21 runs: from 9 s (20 atoms, 120 k-points, spin-polarised, light settings) to 3.4 min (40 atoms, 60 k-points, spin-polarised, light settings) on 16 vCPUs, summing to 15 min.", "r²SCAN relaxation, 2 runs (20 atoms): 11 s (140 k-points, 5 steps) and 88 s (320 k-points, 4 steps) on 16 vCPUs.", "r²SCAN single point with band energies (20 atoms, 168 k-points, bands at 251 k-points): 58 s on 16 vCPUs (Intel Xeon).", "Together these used 4.6 vCPU-hours."]}}